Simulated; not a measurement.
{"formula": "BaZnGa", "space_group": "P-1", "property": "relaxed structure and formation energy", "method": {"name": "r²SCAN", "program": "dft", "known_error": "On alloys and other crystals with few anions or none in our tests, it missed measured formation enthalpies by 0.05 eV per atom and volumes by 1.5% on average. Its competing phases and elements may have used any of our builds. Put on one zero, their energies agreed within 0.13 meV per atom in nine of ten, but about one magnetic run in fifty ended in another state."}, "notes": ["The hull is built from a list of measured and predicted phases of these elements, in the same method. Most of those were relaxed by a learned potential and then loosely by DFT, which in a few left the potential's cell as it was.", "The states at the Fermi level are averaged over about 0.1 eV.", "The formation energy is relative to bcc Ba, hcp Zn and α-Ga."], "values": {"formation_energy_eV_per_atom": -0.388, "energy_above_hull_meV_per_atom": 28, "cohesive_energy_eV_per_atom": 2.5, "band_gap_eV": 0.0, "states_at_fermi_level_per_eV_per_atom": 0.38, "unenhanced_sommerfeld_coefficient_mJ_per_K2_per_mol_of_atoms": 0.89, "density_g_per_cm3": 5.23, "volume_Å3_per_atom": 28.83, "magnetic_order": "none", "dimensions_of_bonding": 3, "is_polar": false, "nearest_neighbours_Å": {"Zn–Ga": 2.45, "Ba–Zn": 3.44}, "neighbours": {"Ba": "6 Zn at 3.44 to 4.02 Å, 5 Ga at 3.45 to 3.82 Å and 2 Ba at 4.01 and 4.13 Å", "Zn": "3 Ga (1 at 2.45, 1 at 2.47 and 1 at 2.63 Å), 1 Zn at 2.75 Å and 6 Ba at 3.44 to 4.02 Å", "Ga": "3 Zn (1 at 2.45, 1 at 2.47 and 1 at 2.63 Å), 1 Ga at 2.87 Å and 5 Ba at 3.45 to 3.82 Å"}, "lowest_mixture_of_other_formulas": [{"formula": "Ba5Ga6", "space_group": "P6_3/mcm", "share_of_atoms": 0.55, "formation_energy_eV_per_atom": -0.515, "structure_is_from": "the Materials Project"}, {"formula": "BaZn5", "space_group": "Cmcm", "share_of_atoms": 0.4, "formation_energy_eV_per_atom": -0.26, "structure_is_from": "the Materials Project"}, {"formula": "BaGa2", "space_group": "P6/mmm", "share_of_atoms": 0.05, "formation_energy_eV_per_atom": -0.577, "structure_is_from": "the Materials Project"}], "energy_above_that_mixture_meV_per_atom": 28}, "structure": {"cell": {"a": 4.57, "b": 6.422, "c": 6.491, "alpha": 102.27, "beta": 102.63, "gamma": 104.15}, "sites": [["Ba", "2i", 0.2492, 0.322, 0.1915], ["Zn", "2i", 0.4659, 0.1028, 0.6984], ["Ga", "2i", 0.019, 0.7929, 0.3755]], "relaxed_in": "r²SCAN", "before_relaxation": {"source": "a calculated one from the Alexandria database", "space_group": "P-1", "cell": {"a": 4.633, "b": 6.438, "c": 6.509, "alpha": 101.61, "beta": 102.97, "gamma": 104.24}, "sites": [["Ba", "2i", 0.2486, 0.3225, 0.1889], ["Zn", "2i", 0.4668, 0.1026, 0.7056], ["Ga", "2i", 0.0205, 0.7883, 0.3793]]}}, "notes_on_the_results": {"notes": ["DFT reaches this structure both by itself and after a learned potential has taken the relaxation's first steps. No distortion of lower symmetry was looked for, except any that an order of spins or orbitals brings, so the crystal may be unstable against one.", "Another structure of this formula, one from Alexandria in space group Imm2, lies 15 meV per atom above the crystal.", "No lower state came from starting with parallel spins."]}, "run_times": {"relaxation_and_ground_state": ["The learned potential PET-MAD, first guess at the structure, which DFT may not use (6 atoms): 6 s on 4 vCPUs (AMD EPYC).", "r²SCAN single point, 3 runs (6 atoms): from 22 s (200 k-points, light settings) to 24 s (60 k-points, spin-polarised) on 4 vCPUs (Intel Xeon), summing to 70 s.", "r²SCAN single point, 3 runs (6 atoms): from 9 s (200 k-points, spin-polarised, light settings) to 15 s (539 k-points) on 16 vCPUs (Intel Xeon), summing to 35 s.", "r²SCAN relaxation, 2 runs (6 atoms): 10 s (96 k-points, 5 steps) and 23 s (240 k-points, 7 steps) on 16 vCPUs (Intel Xeon).", "r²SCAN single point with band energies (6 atoms, 270 k-points, bands at 724 k-points): 15 s on 16 vCPUs (Intel Xeon).", "Together these used 27 vCPU-minutes."]}}